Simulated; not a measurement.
{"formula": "Cs2TeI6", "space_group": "Fm-3m", "property": "relaxed structure and ground state", "method": {"name": "r²SCANh", "program": "dft", "in_general": "The crystal is relaxed with density functional theory in a plane-wave PAW code, using r²SCANh, a hybrid of r²SCAN with a tenth of exact exchange, with spin. DFT starts from a learned potential's guess (PET-MAD or PET-OMat) where that lies near the starting structure, and from the starting structure too where the guess goes far. A few collinear magnetic orders are tried wherever a moment survives, and the relaxation keeps the starting symmetry unless such an order lowers it. All this is at 0 K, for perfectly ordered crystals, without zero-point energy, spin–orbit coupling, a Hubbard U or long-range dispersion forces. Here r²SCAN relaxes each crystal first and searches its magnetic orders. r²SCANh then relaxes it again on a coarser k-mesh, and its energy is corrected to the usual mesh by the change that r²SCAN shows between the two. That leaves an error of about 2 meV per atom in an insulator, and up to 20 in a metal. Where both functionals give a crystal no moments and a gap of over 0.15 eV, and r²SCAN shows that the coarser mesh displaces its structure, that is corrected in the same way.", "caveats": ["Spin–orbit coupling, which is left out, may narrow this gap. In our tests on 207 iodides, pooled over methods from PBE and r²SCAN to hybrids and G₀W₀, it took 0.2 eV off the gap in the median, and up to 0.5."]}, "structure": {"cell": {"a": 11.863}, "sites": [["Cs", "8c", 0.25, 0.25, 0.25], ["Te", "4a", 0, 0, 0], ["I", "24e", 0.2484, 0, 0]], "relaxed_in": "r²SCANh", "starting_structure": "a calculated one from the Materials Project", "before_relaxation": {"space_group": "Fm-3m", "cell": {"a": 11.865}, "sites": [["Cs", "8c", 0.25, 0.25, 0.25], ["Te", "4a", 0, 0, 0], ["I", "24e", 0.2493, 0, 0]]}}, "values": {"volume_Å3_per_atom": 46.37, "density_g_per_cm3": 4.59, "formation_energy_eV_per_atom": -0.961, "band_gap_eV": 2.0, "least_direct_gap_eV": 2.3, "magnetic_order": "none"}, "measured": ["Measured at an unlisted temperature: a = 11.700 Å (Manojlovic, Bulletin of the Institute of Nuclear Sciences Boris Kidrich 6, 149, 1956; COD 1534979). The relaxed volume is 4.2% larger. Only the cell is compared, since that entry's coordinates are uncertain."], "notes_on_the_results": {"notes": ["Relaxed Cs₂TeI₆: space group Fm-3m, 9 atoms in the primitive cell, 46.37 Å³ per atom, 4.59 g/cm³", "Neighbours: Cs has 12 I at 4.19 Å [CsI₁₂ cuboctahedron]. Te has 6 I at 2.95 Å [TeI₆ octahedron]. I has 1 Te at 2.95 Å and 4 Cs at 4.19 Å.", "Formation energy: −0.961 eV per atom, from bcc Cs (space group Im-3m), trigonal Te (space group P3_121) and solid I₂ (space group Cmce).", "Magnetism: no moments.", "r²SCAN had relaxed the crystal to 46.86 Å³ per atom.", "Band gap (r²SCANh): 2.00 eV, indirect, from W to L. The least direct gap is 2.30 eV, at L. Spin–orbit coupling, which is left out, may narrow this gap. In our tests on 207 iodides, pooled over methods from PBE and r²SCAN to hybrids and G₀W₀, it took 0.2 eV off the gap in the median, and up to 0.5. On this structure r²SCAN's gap is 1.62 eV, and its least direct gap is 1.91 eV."]}, "run_times": {"this_calculation": ["r²SCAN single point, 3 runs (9 atoms): from 6 s (16 k-points) to 10 s (5×5×5 k-mesh) on 4 vCPUs (Intel Xeon), summing to 25 s.", "r²SCAN relaxation, 2 runs (9 atoms): 25 s (5×5×5 k-mesh, 2 steps) and 27 s (3×3×3 k-mesh, 6 steps) on 4 vCPUs (Intel Xeon).", "r²SCANh relaxation (9 atoms, 16 k-points, 5 steps): 38 s on 16 vCPUs (Intel Xeon).", "r²SCAN single point with band energies, 3 runs (9 atoms, 3×3×3 k-mesh): from 9 s (bands at 23 k-points) to 13 s (bands at 22 k-points) on 4 vCPUs (Intel Xeon), summing to 31 s.", "r²SCANh single point with band energies (9 atoms, 3×3×3 k-mesh, bands at 2 k-points): 46 s on 16 vCPUs (Intel Xeon).", "Together these used 30 vCPU-minutes."]}}